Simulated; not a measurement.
{"formula": "BeS", "space_group": "F-43m", "property": "relaxed structure and ground state", "method": {"name": "revPBE", "program": "dft", "in_general": "The crystal is relaxed with density functional theory in a plane-wave PAW code, using revPBE, a GGA functional, with spin. DFT starts from a learned potential's guess (PET-MAD or PET-OMat) where that lies near the starting structure, and from the starting structure too where the guess goes far. A few collinear magnetic orders are tried wherever a moment survives, and the relaxation keeps the starting symmetry unless such an order lowers it. All this is at 0 K, for perfectly ordered crystals, without zero-point energy, spin–orbit coupling, a Hubbard U or long-range dispersion forces."}, "values": {"volume_Å3_per_atom": 14.78, "density_g_per_cm3": 2.31, "formation_energy_eV_per_atom": -1.012, "band_gap_eV": 3.28, "least_direct_gap_eV": 5.64, "magnetic_order": "none"}, "structure": {"cell": {"a": 4.909}, "sites": [["Be", "4a", 0, 0, 0], ["S", "4c", 0.25, 0.25, 0.25]], "relaxed_in": "revPBE", "starting_structure": "a measured one from the Crystallography Open Database", "before_relaxation": {"space_group": "F-43m", "cell": {"a": 4.85}, "sites": [["Be", "4a", 0, 0, 0], ["S", "4c", 0.25, 0.25, 0.25]]}}, "measured": ["Measured at an unlisted temperature: a = 4.850 Å (Wyckoff, Crystal Structures, volume 1, 1963; COD 9008836). That cell is probably in the old kX units, and so may be 0.2% too short. The relaxed volume is 3.7% larger."], "notes_on_the_results": {"notes": ["Relaxed BeS: space group F-43m, 2 atoms in the primitive cell, 14.78 Å³ per atom, 2.31 g/cm³", "Neighbours: Be has 4 S at 2.13 Å [BeS₄ tetrahedron]. S has 4 Be at 2.13 Å. The shortest Be–Be distance is 3.47 Å.", "Formation energy: −1.012 eV per atom, from hcp Be (space group P6_3/mmc) and orthorhombic S₈ (space group Fddd).", "Magnetism: no moments survive from a start with parallel spins.", "Band gap (revPBE): 3.28 eV, indirect, from Γ to X. The least direct gap is 5.64 eV, at a point near k = (0.07, 0.05, 0). Here k is in the reciprocal axes of the conventional cell."]}, "run_times": {"this_calculation": ["revPBE single point, 2 runs (2 atoms): 1 s (7×7×7 k-mesh, spin-polarised) and 1 s (11×11×11 k-mesh) on 4 vCPUs (Intel Xeon).", "revPBE relaxation (2 atoms, 7×7×7 k-mesh, 5 steps): 5 s on 4 vCPUs (Intel Xeon).", "revPBE single point with band energies, 4 runs (2 atoms, 7×7×7 k-mesh): from 1 s (bands at 73 k-points) to 2 s (bands at 36 k-points) on 4 vCPUs (Intel Xeon), summing to 6 s.", "Together these used 52 vCPU-seconds."]}}